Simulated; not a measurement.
{"formula": "PdBi2", "space_group": "C2/m", "property": "plasma frequency and Fermi velocity", "method": {"name": "r²SCAN", "program": "The DFT code and BoltzTraP2 26.3.1", "known_error": "In our tests on 28 metals, its plasma frequencies missed the measured ones by 13% in the median and were mostly too high, most of all in the magnets Fe and FeSn, at 1.7 and 2.6 times the measured."}, "notes": ["BoltzTraP2 interpolated the bands from 2807 irreducible k-points. The sums over the Fermi surface are at 300 K, without spin–orbit coupling. The plasma frequency is Drude's, unscreened. All electrons are taken to have one mean free path λ, which isn't calculated. Correlations that make electrons heavier are left out.", "The remaining notes are on the crystal's structure and ground state.", "A real form can lie above another if it is made at high pressure or temperature. DFT can also misrank two forms, as r²SCAN puts rutile above anatase, and hcp Co above bcc."], "values": {"plasma_frequency_eV": 4.69, "rms_fermi_velocity_1e5_m_per_s": 7.69, "resistivity_times_mean_free_path_1e-16_ohm_m2": 18.0, "lowest_plasma_frequency_eV": 4.05, "highest_plasma_frequency_eV": 5.04, "resistivity_times_mean_free_path_along_best_axis_1e-16_ohm_m2": 15.7, "resistivity_times_mean_free_path_along_worst_axis_1e-16_ohm_m2": 24.0}, "structure": {"cell": {"a": 12.876, "b": 4.298, "c": 5.719, "beta": 103.32}, "sites": [["Pd", "4i", 0.2221, 0, 0.33], ["Bi", "4i", 0.1607, 0, 0.8147], ["Bi", "4i", 0.427, 0, 0.7055]], "relaxed_in": "r²SCAN", "starting_structure": "a measured one from the Crystallography Open Database"}, "ground_state": {"method": "r²SCAN", "program": "dft", "energy_above_hull_meV_per_atom": 18, "magnetic_order": "none"}, "notes_on_the_results": {"notes": ["The plasma frequency is 5.04 eV along b, 4.92 at 4° from the normal to the ab plane and 4.05 at 4° from a, with a root mean square of 4.69.", "The resistivity times λ is 15.7 × 10⁻¹⁶ Ω m² along b, 16.3 at 7° from the normal to the ab plane and 24.0 at 7° from a, with a harmonic mean of 18.0.", "The remaining notes are on the crystal's structure and ground state.", "The crystal lies 18 meV per atom above another structure of this formula, one from Alexandria in space group Fm-3m."]}, "run_times": {"this_property": ["r²SCAN single point with band energies (6 atoms, 315 k-points, bands at 128 k-points): 23 s on 4 vCPUs (AMD EPYC).", "r²SCAN single point with band energies, 7 runs (6 atoms, 315 k-points): from 9 s (bands at 368 k-points) to 52 s (bands at 1,404 k-points) on 16 vCPUs, summing to 2.8 min.", "BoltzTraP2, band interpolation and Boltzmann transport, 4 runs (6 atoms, 5 bands): from 8 s (128 irreducible k-points) to 55 s (2,807 irreducible k-points) on 4 vCPUs (AMD EPYC), summing to 84 s.", "Together these used 52 vCPU-minutes."]}}